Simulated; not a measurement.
{"formula": "LiTlHfF6", "space_group": "P-31c", "property": "refractive index and optical absorption", "method": {"name": "r²SCAN by independent particles, moved to HSE06's gap, without excitons, local fields, phonons or spin–orbit coupling", "program": "dft", "known_error": "In our tests on 54 crystals with direct gaps over 1.2 eV, it missed the refractive index measured below the gap by 3% on average, while Abbe numbers were about a quarter too high, and absorption near the edge was often only half the measured."}, "notes": ["If p, d or f levels of Tl form a band edge, spin–orbit coupling mixes them, which can shrink the spread between polarisations.", "The onsets share the error of HSE06's gap. In our tests on ten halides of Tl or Pb, HSE06 without spin–orbit coupling missed the measured gap by 0.3 eV on average, either way.", "In our tests on five halides of Tl or Pb, HSE06's gap with the coupling was 0.4 to 1.0 eV narrower than the measured one.", "The remaining notes are on the crystal's structure and ground state.", "The gap of a halide in r²SCAN is typically 25 to 35% too narrow, by our tests.", "With spin–orbit coupling a gap in r²SCAN is usually too narrow, so it needn't be nearer the real one than the gap without."], "caution": "Some of these results are doubtful; see the notes after them.", "values": {"refractive_index_at_long_wavelengths": 1.55, "electronic_permittivity": 2.4, "refractive_index_at_589_nm": 1.56, "refractive_index_at_589_nm_by_polarisation": {"across c": 1.56, "along c": 1.57}, "birefringence_at_long_wavelengths": 0.002, "birefringence_at_589_nm": 0.002, "abbe_number": 49, "onset_of_direct_absorption_at_1_per_μm_eV": 6.86, "onset_above_band_gap_eV": 0.15, "onset_of_direct_absorption_at_10_per_μm_eV": 6.91, "direct_absorption_at_589_nm_per_μm": 0, "efficiency_of_an_ideal_solar_cell_0.5_μm_thick_by_direct_absorption_percent": 0.0}, "structure": {"cell": {"a": 5.395, "c": 12.102}, "sites": [["Li", "2c", "1/3", "2/3", 0.25], ["Tl", "2b", 0, 0, 0], ["Hf", "2d", "2/3", "1/3", 0.25], ["F", "12i", 0.005, 0.3851, 0.6572]], "relaxed_in": "r²SCAN", "starting_structure": "a calculated one from the Alexandria database"}, "ground_state": {"method": "r²SCAN", "program": "dft", "energy_above_hull_meV_per_atom": 37, "magnetic_order": "none"}, "notes_on_the_results": {"notes": ["Every transition is moved up by 0.73 eV, which makes the least direct gap 6.86 eV, as in HSE06. The band gap in HSE06 is 6.72 eV, and without phonons nothing is absorbed between the two.", "The transition across r²SCAN's least direct gap, at M, is allowed: its Kane energy 2|p|²/m is 2.67 eV, as a mean over polarisations (4.0 across c and 0.00 along c).", "Some polarisation reaches 1 per μm at 6.86 eV, and at 7.01 eV all of them do, a spread of 0.15 eV. By axis, it is first reached at 6.86 eV across c and 7.01 eV along c.", "Up to 14 eV, the mean ε₂, smoothed by 0.1 eV, has peaks of 2.5 at 7.5 eV, 2.4 at 8.0 eV, 2.8 at 8.8 eV and 4.6 at 10.0 eV.", "Spin–orbit coupling, which is left out, narrows the least direct gap by 0.29 eV, and may move the onsets by as much."]}, "run_times": {"this_property": ["HSE06 single point with band energies (18 atoms, 32 k-points, bands at 1 k-point): 23 s on 16 vCPUs (Intel Xeon).", "r²SCAN single point with independent-particle optics (18 atoms, 75 k-points, 161 bands, k·p interpolation between the k-points): 68 s on 4 vCPUs (Intel Xeon).", "r²SCAN single point with independent-particle optics (18 atoms, 75 k-points, 1 k-point for the optics, 52 empty bands): 26 s on 4 vCPUs (Intel Xeon).", "Together these used 12 vCPU-minutes."]}}